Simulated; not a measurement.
{"formula": "Ba2Mg2Bi3", "space_group": "C2/m", "property": "refractive index and optical absorption", "method": {"name": "r²SCAN+rVV10 by independent particles, moved to HSE06's gap, without excitons, local fields, phonons or spin–orbit coupling", "program": "dft", "known_error": "In our test on PbTe, whose gap spin–orbit coupling nearly closes, this method falsely made it a solar cell of 28% efficiency."}, "notes": ["If p, d or f levels of Bi form a band edge, spin–orbit coupling mixes them, which can brighten a weak or forbidden transition, though not one that parity forbids, and can shrink the spread between polarisations.", "Coordinates of k are in the reciprocal axes of the conventional cell.", "The remaining notes are on the crystal's structure and ground state.", "The ground state's two gaps alone don't show whether spin–orbit coupling has inverted the bands.", "Without spin–orbit coupling, the gap in r²SCAN+rVV10 of a compound of Pb, Bi or Po can be far wider than the real one, as it is in PbTe and Bi₂Te₃.", "With spin–orbit coupling a gap in r²SCAN+rVV10 is usually too narrow, unless the bands are inverted, so it needn't be nearer the real one than the gap without."], "caution": "Some of these results are doubtful; see the notes after them.", "structure": {"cell": {"a": 18.401, "b": 4.911, "c": 13.713, "beta": 126.1}, "sites": [["Ba", "4i", 0.1052, 0, 0.4526], ["Ba", "4i", 0.2344, 0, 0.8361], ["Mg", "4i", 0.0852, 0, 0.1536], ["Mg", "4i", 0.4641, 0, 0.1851], ["Bi", "4i", 0.1131, 0, 0.9614], ["Bi", "4i", 0.3437, 0, 0.6944], ["Bi", "4i", 0.4202, 0, 0.3686]], "relaxed_in": "r²SCAN+rVV10", "starting_structure": "a calculated one from the Alexandria database"}, "values": {"refractive_index_at_long_wavelengths": 3.47, "electronic_permittivity": 12.0, "refractive_index_at_589_nm": 3.99, "refractive_index_at_589_nm_by_polarisation": {"at 52° from c": 3.81, "along b": 3.92, "at 16° from a": 4.24}, "birefringence_at_long_wavelengths": 0.313, "birefringence_at_589_nm": 0.433, "abbe_number": null, "onset_of_direct_absorption_at_1_per_μm_eV": 0.86, "onset_above_band_gap_eV": 0.41, "onset_of_direct_absorption_at_10_per_μm_eV": 1.35, "direct_absorption_at_589_nm_per_μm": 17, "efficiency_of_an_ideal_solar_cell_0.5_μm_thick_by_direct_absorption_percent": 9.6}, "ground_state": {"method": "r²SCAN+rVV10", "program": "dft", "energy_above_hull_meV_per_atom": 3, "magnetic_order": "none"}, "notes_on_the_results": {"notes": ["Spin–orbit coupling takes much of HSE06's gap, so this spectrum, which lacks it, may be far from the real one.", "Every transition is moved up by 0.17 eV, which makes the least direct gap 0.52 eV, as in HSE06. The band gap in HSE06 is 0.45 eV, and without phonons nothing is absorbed between the two.", "The transition across r²SCAN+rVV10's least direct gap, at a point near k = (0.19, 0, 0.22), is weak: its Kane energy 2|p|²/m is 0.08 eV, as a mean over polarisations. The first transition at that point whose mean Kane energy is 1 eV or more lies 0.79 eV higher.", "Direct absorption that is under 1 per μm, but can still matter in a thick piece, begins at the least direct gap of 0.52 eV.", "Some polarisation reaches 1 per μm at 0.81 eV, and at 0.94 eV all of them do, a spread of 0.13 eV. The first polarisation lies at 20° from c and the last at 61° from c, 81° apart.", "Up to 8 eV, the mean ε₂, smoothed by 0.1 eV, has peaks of 6.0 at 1.5 eV and 18 at 3.6 eV.", "Light of 589 nm lies above the direct gap, so the index there is the real part of a complex one, which we haven't tested and which can change fast with the wavelength. The mean index rises by 0.3049 from 656 to 486 nm, for an Abbe number of 9.8, which doesn't count, since the crystal absorbs at or near those wavelengths.", "Sunlight (AM1.5G) offers 66.8 mA/cm² above the band gap of 0.45 eV, of which a film 500 nm thick on a mirror, with no reflection at its front, absorbs 54.5 by direct transitions. With only the radiative loss of a perfect absorber with that gap, a film's efficiency would be 9.6%.", "Spin–orbit coupling, which is left out, narrows the least direct gap by 0.38 eV, and may move the onsets by as much. A solar cell's efficiency could be far from this one.", "Spin–orbit coupling may invert these bands, which would make this spectrum's edge false.", "The onsets share the error of HSE06's gap. In our tests on 27 semiconductors to which it gave under 1 eV, HSE06 missed the measured gap by 0.2 eV on average."]}, "run_times": {"this_property": ["HSE06 single point with band energies, 3 runs (14 atoms, 36 k-points): from 23 s (bands at 10 k-points) to 29 s (bands at 11 k-points) on 32 vCPUs (AMD EPYC), summing to 81 s.", "r²SCAN+rVV10 single point with independent-particle optics (14 atoms, 81 k-points, 190 bands, k·p interpolation between the k-points): 49 s on 16 vCPUs (AMD EPYC).", "r²SCAN+rVV10 single point with independent-particle optics (14 atoms, 81 k-points, 1 k-point for the optics, 40 empty bands): 31 s on 16 vCPUs (AMD EPYC).", "Together these used 65 vCPU-minutes."]}}